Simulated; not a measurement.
{"formula": "ZrCl4", "space_group": "P2/c", "property": "relaxed structure and ground state", "method": {"name": "PBE+D3", "program": "dft", "in_general": "The crystal is relaxed with density functional theory in a plane-wave PAW code, using PBE+D3, with spin. That is PBE, a GGA functional, with the D3(BJ) correction for dispersion forces. DFT starts from a learned potential's guess (PET-MAD or PET-OMat) where that lies near the starting structure, and from the starting structure too where the guess goes far. A few collinear magnetic orders are tried wherever a moment survives, and the relaxation keeps the starting symmetry unless such an order lowers it. All this is at 0 K, for perfectly ordered crystals, without zero-point energy, spin–orbit coupling or a Hubbard U.", "caveats": ["A structure of 1931 has it as cubic. This is the accepted monoclinic one, with chains of octahedra."]}, "values": {"volume_Å3_per_atom": 27.81, "density_g_per_cm3": 2.78, "formation_energy_eV_per_atom": -1.934, "band_gap_eV": 3.58, "least_direct_gap_eV": 3.6, "magnetic_order": "none"}, "structure": {"cell": {"a": 6.348, "b": 7.434, "c": 6.219, "beta": 108.66}, "sites": [["Zr", "2e", 0, 0.166, 0.25], ["Cl", "4g", 0.2288, 0.1079, 0.9962], ["Cl", "4g", 0.2558, 0.3649, 0.4823]], "relaxed_in": "PBE+D3", "starting_structure": "a measured one from the Crystallography Open Database", "before_relaxation": {"space_group": "P2/c", "cell": {"a": 6.361, "b": 7.407, "c": 6.256, "beta": 109.3}, "sites": [["Zr", "2e", 0, 0.1641, 0.25], ["Cl", "4g", 0.2263, 0.1076, 0.9978], ["Cl", "4g", 0.2552, 0.3629, 0.4795]]}}, "measured": ["Measured at an unlisted temperature: a = 6.361 Å, b = 7.407 Å, c = 6.256 Å and β = 109.30° (Krebs, Zeitschrift für anorganische und allgemeine Chemie 378, 263, 1970; COD 1537550). The relaxed volume is 0.1% smaller. In the measured cell, the relaxed fractional coordinates put every atom within 0.03 Å of its measured place."], "notes_on_the_results": {"notes": ["Relaxed ZrCl₄: space group P2/c, 10 atoms in the primitive cell, 27.81 Å³ per atom, 2.78 g/cm³", "Neighbours: Zr has 6 Cl (2 at 2.33, 2 at 2.50 and 2 at 2.68 Å) [ZrCl₆ octahedron, uneven bonds, angles 80 to 101°]. Cl1 has 2 Zr at 2.50 and 2.68 Å (100° apart). Cl2 has 1 Zr at 2.33 Å. The shortest Zr–Zr distance is 3.97 Å.", "The strongest bonds, judged by their lengths, form chains, and the shortest contact between those is Cl–Cl at 3.64 Å.", "Formation energy: −1.934 eV per atom, from hcp Zr (space group P6_3/mmc) and Cl₂ molecules.", "Magnetism: no moments survive from a start with parallel spins.", "Band gap (PBE+D3): 3.58 eV, indirect, from Γ to a point near k = (0.31, 0.02, −0.47). The least direct gap is 3.60 eV, at a point near k = (0.35, 0.02, −0.43). Here k is in the reciprocal axes of the conventional cell."]}, "run_times": {"this_calculation": ["PBE+D3 single point (10 atoms, 36 k-points, spin-polarised): 6 s on 4 vCPUs (AMD EPYC).", "PBE+D3 relaxation (10 atoms, 36 k-points, 8 steps): 12 s on 4 vCPUs (AMD EPYC).", "PBE+D3 relaxation (10 atoms, 144 k-points, 2 steps): 5 s on 16 vCPUs (AMD EPYC).", "PBE+D3 single point with band energies, 3 runs (10 atoms, 45 k-points): from 8 s (bands at 42 k-points) to 12 s (bands at 30 k-points) on 4 vCPUs, summing to 30 s.", "s-dftd3, D3 dispersion energies at several volumes (10 atoms): 1 s on 4 vCPUs (AMD EPYC).", "Together these used 4.6 vCPU-minutes."]}}